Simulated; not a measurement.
{"formula": "Cu3VTe3S", "space_group": "R3m", "property": "point defect", "of": {"defect": "Si on V's site"}, "method": {"name": "r²SCAN supercell at one k-point, searched from several starting structures in PBEsol, corrected for its size, and set against HSE06's band edges", "program": "VASP 6.6.1, with our DFT code for the band edges and the permittivity, and pydefect 0.10.1 for the correction", "known_error": "Twenty-four acceptors' levels were 0.26 eV from measured ones on average, and mostly too deep; formation energies were 0.5 eV off for Schottky and Frenkel pairs, nearly all in halides, and a like calculation of neutral oxygen vacancies was 0.8 eV off."}, "notes": ["Charges from +1 to −1 were calculated, in a supercell of 48 atoms whose images lie 9.9 Å apart. There, at one mean-value k-point, away from Γ, VASP relaxed nine defect structures with PBEsol, and then, with r²SCAN, the best at each charge that the defect held. A relaxation stops, often at its first step in the second functional, once it is predicted to gain under 4 meV more in the first or 8 meV in the second, and that gain is counted. One that runs out of steps may have up to 50 meV left. The size correction (after Kumagai and Oba) uses a static permittivity of 9.6 to 10.3 by axis.", "Only the nearest neighbours are listed, so longer bonds may be left out.", "The remaining notes are on the crystal's structure and ground state.", "r²SCAN puts Cu's and Ag's filled d levels too high, so such a compound's gap is typically 0.6 to 1.1 eV too narrow, and can close."], "values": {"host_band_gap_eV": 1.05, "stable_charges": [0, -1], "transition_levels": [{"charges": "0/-1", "above_valence_band_eV": 0.06, "below_conduction_band_eV": 0.99, "kind": "shallow acceptor"}], "formation_energy_with_fermi_level_at_valence_band_top_eV": {"0": 1.4, "-1": 1.46}, "formation_energy_with_fermi_level_in_mid_gap_eV": 0.94, "growth_for_these_energies": {"favours_the_defect": "most", "chemical_potentials_from_elements_at_0_K_eV": {"Si": -0.33, "V": -1.68}, "in_equilibrium_with": ["solid Cu₃VTe₄ from the Materials Project", "solid Cu₃SiTe₄ from Alexandria"]}}, "structure": {"cell": {"a": 8.055, "c": 10.308}, "sites": [["Cu", "9b", 0.1599, 0.8401, 0], ["V", "3a", 0, 0, 0.1677], ["Te", "9b", 0.1727, 0.8273, 0.2496], ["S", "3a", 0, 0, 0.9538]], "relaxed_in": "r²SCAN", "starting_structure": "a calculated one, made by putting other elements into a structure from the Materials Project or the Crystallography Open Database and relaxing it with the learned potential PET-OMat"}, "ground_state": {"method": "r²SCAN", "program": "our DFT code", "energy_above_hull_meV_per_atom": 3, "magnetic_order": "none"}, "notes_on_the_results": {"notes": ["Aligned by the mean electrostatic potential, HSE06's valence-band top lies 0.32 eV below r²SCAN's, and its conduction-band bottom 0.13 eV above r²SCAN's, whose gap is 0.60 eV with the supercell's settings. These values leave out spin–orbit coupling, which narrows the ground state's gap by 0.04 eV. Unless it is said below, a deep level stays put while those edges move, so its depth changes by that edge's shift.", "The level (0/−1) is shallow: no deeper state of its hole was found by a search that began in PBEsol, and a hydrogen-like model with a calculated band mass of 0.41 free-electron masses binds it by roughly 0.055 eV.", "At a charge of −1, it has 1 S at 2.17 Å and 3 Te at 2.62 Å, where V had 1 S at 2.20 Å and 3 Te at 2.55 Å, and lies 0.4 Å off the site.", "These energies put the crystal 3 meV per atom above its competing phases of other formulas, which is within the functional's error, so it is taken as level with them, which narrows the chemical potentials' range or fixes them."]}, "run_times": {"this_property": ["Our DFT code, HSE06 single point with band energies (8 atoms, 108 k-points, bands at 5 k-points): 1.9 min on 16 vCPUs (Intel Xeon).", "Our DFT code, HSE06 single point (8 atoms, 108 k-points): 52 s on 16 vCPUs (Intel Xeon).", "Our DFT code, r²SCAN single point with band energies (8 atoms, 108 k-points, bands at 4 k-points): 13 s on 4 vCPUs (Intel Xeon).", "Our DFT code, r²SCAN DFPT Γ-point phonons, permittivity and Born charges with their ground state (8 atoms, 112 k-points, 250-point k-mesh for the density and further k-points of its own for the field's response): 66 s on 16 vCPUs (AMD EPYC).", "pydefect, finite-size charge corrections, 7 runs: 2 to 4 s each on 4 vCPUs, summing to 21 s.", "Its runs, timed or not, include those on the perfect crystal, and any on an element, but not those behind its hull of competing phases."]}}